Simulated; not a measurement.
{"formula": "HgCd3Se4", "space_group": "P-43m", "property": "Seebeck coefficient against doping and temperature", "of": {"carriers": "holes"}, "method": {"name": "Boltzmann equation at a constant relaxation time, on HSE06's bands with spin–orbit coupling, as our own script fitted them to its levels and r²SCAN's", "program": "The DFT code and BoltzTraP2 26.3.1", "known_error": "In our tests on 16 doped crystals with gaps under 1 eV in r²SCAN, it missed 66 measured coefficients by 20 μV/K in the median, and nine in ten by under 70."}, "notes": ["BoltzTraP2 interpolated the bands from 67 k-points that symmetry leaves distinct, and misses further points near the edges by about 1 meV.", "Each mass is that of one parabolic band with as many holes and the same conductivity or Seebeck coefficient.", "While one sign of carrier conducts, the coefficient depends on how the relaxation time changes with energy, and not on its length. The second set of values has scattering in proportion to the density of states, which in doped crystals missed measurements by more, nearly always falling short, and sometimes had the wrong sign.", "Doping only moves the Fermi level in the static crystal's bands, which is crude at 10²¹ per cm³. Phonon drag and polarons are left out, and whether the crystal can be so doped or so heated isn't calculated.", "The remaining notes are on the crystal's structure and ground state.", "Without spin–orbit coupling, a narrow gap in r²SCAN+rVV10 of a compound of Sb, Te, Hg or Tl can be too wide as well as too narrow.", "With spin–orbit coupling a gap in r²SCAN+rVV10 is usually too narrow, so it needn't be nearer the real one than the gap without."], "caution": "Some of these results are doubtful; see the notes after them.", "values": {"net_doping_per_cm3": [1e+18, 1e+19, 1e+20, 1e+21], "seebeck_coefficient_microvolt_per_K": {"300 K": [492, 297, 126, 42], "600 K": [593, 396, 210, 86], "900 K": [627, 464, 273, 126]}, "seebeck_coefficient_with_scattering_by_density_of_states_microvolt_per_K": {"300 K": [436, 242, 81, 14], "600 K": [528, 332, 148, 34], "900 K": [-75, 375, 198, 61]}, "conductivity_over_relaxation_time_1e18_per_ohm_m_s": {"300 K": [0.041, 0.41, 3.9, 32], "600 K": [0.038, 0.38, 3.7, 32], "900 K": [0.036, 0.35, 3.5, 31]}, "undoped_seebeck_coefficient_microvolt_per_K": {"600 K": -595, "900 K": -390}, "undoped_seebeck_coefficient_with_scattering_by_density_of_states_microvolt_per_K": {"600 K": -769, "900 K": -505}, "undoped_conductivity_over_relaxation_time_1e18_per_ohm_m_s": {"600 K": 0.00044, "900 K": 0.017}, "undoped_carriers_of_each_sign_per_cm3": {"600 K": 1400000000000000.0, "900 K": 5.8e+16}, "fermi_level_below_the_valence_band_top_eV": {"300 K": [-0.08, -0.02, 0.07, 0.29], "600 K": [-0.23, -0.1, 0.03, 0.28], "900 K": [-0.39, -0.21, -0.02, 0.26]}, "conductivity_mass_in_electron_masses": {"300 K": [0.68, 0.69, 0.72, 0.88], "600 K": [0.74, 0.75, 0.77, 0.89], "900 K": [0.8, 0.8, 0.81, 0.9]}, "seebeck_mass_in_electron_masses": {"300 K": [0.99, 0.99, 1.0, 1.4], "600 K": [1.1, 1.1, 1.1, 1.5], "900 K": [1.2, 1.2, 1.3, 1.6]}, "highest_power_factor_over_relaxation_time_1e10_W_per_m_K2_s": {"300 K": 6.2, "600 K": 23, "900 K": 50}, "doping_at_that_power_factor_per_cm3": {"300 K": 1e+20, "600 K": 1e+21, "900 K": 1e+21}, "seebeck_coefficient_at_that_power_factor_microvolt_per_K": {"300 K": 126, "600 K": 86, "900 K": 126}, "with_a_coefficient_of_at_least_100_microvolt_per_K": {"highest_power_factor_over_relaxation_time_1e10_W_per_m_K2_s": {"600 K": 22}, "doping_at_that_power_factor_per_cm3": {"600 K": 7e+20}, "seebeck_coefficient_at_that_power_factor_microvolt_per_K": {"600 K": 101}}, "gap_of_these_bands_eV": 0.94}, "structure": {"cell": {"a": 6.112}, "sites": [["Hg", "1a", 0, 0, 0], ["Cd", "3c", 0, 0.5, 0.5], ["Se", "4e", 0.2516, 0.2516, 0.2516]], "relaxed_in": "r²SCAN+rVV10", "starting_structure": "a calculated one from the Alexandria database"}, "ground_state": {"method": "r²SCAN+rVV10", "program": "dft", "energy_above_hull_meV_per_atom": 9, "magnetic_order": "none"}, "notes_on_the_results": {"notes": ["The bands are r²SCAN's, corrected by a fit to HSE06's own levels at 34 k-points. Near the edges the fit misses a point that is left out of it by about 1 meV, on average.", "The bands have a gap of 0.94 eV, against a gap of 0.50 eV in r²SCAN with spin–orbit coupling.", "Within 0.3 eV of their top, the valence bands have maxima at Γ (one valley, shared by 2 bands).", "The undoped crystal's own electrons and holes change the coefficient by 10 μV/K or more up to 10¹⁸ per cm³ at 900 K, and the second set's often at heavier doping and lower temperature too. Those values hang on the gap, and on giving electrons and holes the same relaxation time.", "The undoped values hang on the gap, and the coefficient above all on the assumption that electrons and holes have the same relaxation time. At 600 and 900 K they hold only for a perfect crystal, since a real one's defects can outnumber so few carriers. At 600 K the coefficient can be tens of μV/K off, since the sums count no state over 18 kT from the Fermi level. At 300 K the gap is too wide for the sums to give them.", "The highest power factor is sought among the dopings of 10¹⁷ to 10²¹ per cm³ that give the coefficient the carriers' own sign, and leave the Fermi level within 0.5 eV of the gap. At 600 and 900 K it is still rising at one of those limits. At 600 K its coefficient is under 100 μV/K in size, so the carriers' own conduction of heat would leave a poor thermoelectric."]}, "run_times": {"this_property": ["r²SCAN single point, 2 runs (8 atoms): 7 s (54 k-points) and 10 s (256 k-points) on 4 vCPUs (AMD EPYC).", "r²SCAN single point with band energies, 2 runs (8 atoms, 5×5×5 k-mesh): 6 s (bands at 2 k-points) and 14 s (bands at 36 k-points) on 4 vCPUs (AMD EPYC).", "r²SCAN+SOC single point with band energies, 3 runs (8 atoms, 5×5×5 k-mesh): from 14 s (bands at 19 k-points) to 25 s (bands at 44 k-points) on 16 vCPUs (AMD EPYC), summing to 54 s.", "r²SCAN+SOC single point with band energies, 2 runs (8 atoms, 5×5×5 k-mesh): 36 s (bands at 4 k-points) and 42 s (bands at 8 k-points) on 4 vCPUs (AMD EPYC).", "Gaussian-process model of a hybrid's correction to the bands, 3 runs: 1 s each on 4 vCPUs (AMD EPYC), summing to 3 s.", "HSE06+SOC single point with band energies, 3 runs (8 atoms, 3×3×3 k-mesh, light settings): from 3.0 min (bands at 9 k-points) to 4.7 min (bands at 12 k-points) on 16 vCPUs (AMD EPYC), summing to 11 min.", "BoltzTraP2, band interpolation and Boltzmann transport (8 atoms, 16 bands, 67 irreducible k-points): 6 s on 4 vCPUs (AMD EPYC).", "BoltzTraP2, band interpolation and search for valleys (8 atoms, 16 bands, 67 irreducible k-points): 5 s on 4 vCPUs (AMD EPYC).", "Together these used 3.2 vCPU-hours."]}}